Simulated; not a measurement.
{"formula": "NaPbN", "space_group": "P-1", "property": "band gap", "method": {"name": "HSE06, without phonons or spin–orbit coupling", "program": "dft", "known_error": "In our tests HSE06 left no gap in two magnets that are measured to have one of about 1 eV or more."}, "notes": ["The calculation keeps the crystal's symmetry, so it could miss a gap that needs orbitals or charges to order, or atoms to pair."], "caution": "The crystal's structure or ground state is in some doubt; see the notes after the results.", "structure": {"cell": {"a": 3.577, "b": 3.619, "c": 11.827, "alpha": 89.46, "beta": 85, "gamma": 61.24}, "sites": [["Na", "2i", 0.2225, 0.1363, 0.3363], ["Pb", "2i", 0.0395, 0.2342, 0.8909], ["N", "2i", 0.4824, 0.5073, 0.5502]], "relaxed_in": "r²SCAN", "starting_structure": "a calculated one from the Alexandria database"}, "values": {"band_gap_eV": 0.0, "sizes_of_the_largest_moments_within_atomic_spheres_μB": {"N": 0.15}}, "ground_state": {"method": "r²SCAN", "program": "dft", "energy_above_hull_meV_per_atom": 102, "band_gap_eV": 0.0, "band_gap_with_spin_orbit_eV": 0.0, "magnetic_order": "antiferromagnetic"}, "notes_on_the_results": {"notes": ["The remaining notes are on the crystal's structure and ground state.", "Only some starts reach its moments, and DFT often gives such a metal moments that the real one lacks, so this one's may not be real."]}, "run_times": {"this_property": ["HSE06 single point with band energies (12 atoms, 64 k-points, bands at 10 k-points, spin-polarised): 90 s on 16 vCPUs (Intel Xeon)."]}}